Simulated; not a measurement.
{"formula": "CrN", "space_group": "Pmmn", "property": "the elastic constants, and the bulk, shear and Young's moduli", "method": {"name": "small strains, starting from the crystal as relaxed in vdW-DF2", "program": "VASP 6.6.1", "run_in": "vdW-DF2", "as_run": ["VASP strained the relaxed crystal, in vdW-DF2."], "by_quantity": ["elastic constant C₁₁, elastic constant C₁₂, elastic constant C₁₃, elastic constant C₃₃, elastic constant C₄₄, elastic constant C₆₆: vdW-DF2; in the listed cell's axes, as a mean over any domains of the calculated Pmmn structure"], "in_general": "The cell is strained slightly along each independent direction, its atoms are relaxed, and the elastic constants are read from the stresses, in the ground state's own method and magnetic order. The moduli are Hill's means for a dense polycrystal at 0 K. They say how a perfect crystal gives at first, and nothing of when it yields or breaks. Our DFT code, VASP or ABINIT gives the forces and stresses, and our own scripts fit the constants to them. Outside our DFT code they also relax the atoms, and they correct VASP's stress for its cutoff."}, "notes": ["VASP strained the relaxed crystal, in vdW-DF2."], "values": {"bulk_modulus_in_GPa": 217, "shear_modulus_in_GPa": 143, "Young's_modulus_in_GPa": 351}, "structure": {"origin_choice": 2, "cell": {"a": 3.049, "b": 4.215, "c": 2.94}, "sites": [["Cr", "2a", 0.25, 0.25, 0.2143], ["N", "2b", 0.25, 0.75, 0.2741]], "relaxed_in": "vdW-DF2", "starting_structure": "a measured one from the Crystallography Open Database"}, "notes_on_the_results": {"notes": ["Elastic constants in GPa (atoms relaxed under strains of about 2%, x along a and y in the plane of a and b): C₁₁ = 462, C₁₂ = 97.8, C₁₃ = 149, C₂₂ = 436, C₂₃ = 88.7, C₃₃ = 390, C₄₄ = 107, C₅₅ = 179, C₆₆ = 126.", "A polycrystal, by Hill's mean: bulk modulus 217 GPa, shear modulus 143 GPa, Young's modulus 351 GPa, Poisson's ratio 0.23."]}, "run_times": {"this_calculation": ["The learned potential PET-OMat, finite-difference Hessian to precondition DFT's relaxation, 7 runs (8 atoms): 10 s each on 4 vCPUs (AMD EPYC), summing to 70 s.", "VASP, vdW-DF2 relaxation in a fixed cell for the elastic constants, 7 runs (8 atoms, 4,224 k-points, spin-polarised): from 45 min (5 steps) to 5.7 h (7 steps) on 16 vCPUs, summing to 23 h.", "Together these used 376 vCPU-hours."]}}